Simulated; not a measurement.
{"formula": "NiSn4", "space_group": "Fddd", "property": "orbital make-up of the electronic states", "method": {"name": "r²SCAN, with Löwdin's projections of the states", "program": "our DFT code", "known_error": "In our tests on 61 crystals, our DFT code and VASP agreed within 0.05 eV on a centre and 1 point on a share nine times in ten, but another choice of orbitals often changes a share by 10 to 60% of itself, and typically moves a centre by 0.1 eV, or by 0.3 for an early metal's d and 0.7 for a metal's p."}, "notes": ["Our DFT code projects the states on free atoms' orbitals, made orthogonal by Löwdin's method, and our own script averages over energy, so counts and shares are approximate.", "A shell's centre is the mean energy of the middle 80% of its filled states, over all its element's atoms, and its marks are the means around their 10% and 90% points. Its count includes its share of the bonds, so a formally empty shell has one too.", "Energies are from the Fermi level, and states are counted down to −12 eV, or −17 for Sn 5s and Sn 5p. A shell may have gaps between its marks, so its centre is a mean and needn't be a level. Weight in a distant band can pull a mark far out, and the centre too.", "Densities of states are of both spins, and are converged to about 5%, except beside narrow peaks and in dips. Those at the Fermi level are averaged over about 0.1 eV, so beside a steep edge they take in its tail.", "The rest of the states lies in shells that aren't named, such as most elements' outer s, or in no orbital, as between the atoms. Most metals' empty p shells aren't projected on, so their neighbours' counts and shares take in part of that weight.", "These states are calculated without spin–orbit coupling, which would split Sn 5p.", "The remaining notes are on the crystal's structure and ground state.", "r²SCAN puts grey tin, the reference for Sn, about 0.1 eV per atom too far below white tin, the metal (against the real difference in Mehl et al., arXiv:2010.07168). So a metal's formation energy can be about 0.1 eV too high for each Sn atom, as our fit to measured intermetallics also finds, with a wide scatter. That changes its energy above the hull only where elemental Sn is a competing phase."], "caution": "The crystal's structure or ground state is in some doubt; see the notes after the results.", "structure": {"origin_choice": 2, "cell": {"a": 6.722, "b": 11.115, "c": 12.652}, "sites": [["Ni", "8a", 0.125, 0.125, 0.125], ["Sn", "32h", 0.0885, 0.3449, 0.0116]], "relaxed_in": "r²SCAN", "starting_structure": "a calculated one from the Open Quantum Materials Database"}, "values": {"filled_shells": {"Ni 3d": {"electrons_per_atom": 8.9, "centre_eV": -2.08, "lower_mark_eV": -3.2, "upper_mark_eV": -1.1}, "Sn 5s": {"electrons_per_atom": 1.5, "centre_eV": -7.24, "lower_mark_eV": -10.2, "upper_mark_eV": -2.5}, "Sn 5p": {"electrons_per_atom": 2.5, "centre_eV": -3.39, "lower_mark_eV": -8.3, "upper_mark_eV": -0.8}}, "states_at_the_fermi_level_per_eV_per_atom": 0.43, "mean_states_per_eV_per_atom_in_ranges_from_the_fermi_level": {"−1.5 to 0 eV": 0.59, "−0.3 to 0 eV": 0.49, "0 to 0.3 eV": 0.39, "0 to 1.5 eV": 0.39}, "shares_at_the_fermi_level_percent": {"Sn 5p": 58, "Ni 3d": 22, "Sn 5s": 16, "the rest": 3}, "states_at_the_fermi_level_per_eV_per_atom_of_its_element": {"Ni 3d": 0.48, "Sn 5s": 0.088, "Sn 5p": 0.31}}, "ground_state": {"method": "r²SCAN", "program": "our DFT code", "energy_above_hull_meV_per_atom": 105, "magnetic_order": "none"}, "notes_on_the_results": {"notes": ["Within 1.5 eV of the Fermi level the density of states, per eV and atom and averaged over about 0.1 eV, is highest (0.88) at the lower end of that range. Within 1.5 eV of the Fermi level it is lowest (0.32) at +0.40 eV.", "The remaining notes are on the crystal's structure and ground state.", "The crystal's relaxation moved far from the starting structure.", "The crystal's relaxation began in space group Fdd2 with 10 atoms in the primitive cell, and ended within 0.03 Å of the higher symmetry of space group Fddd.", "Another structure of this formula, one built by analogy in space group Ccce, lies 22 meV per atom below the crystal."]}, "run_times": {"this_property": ["Our DFT code, r²SCAN single point with density of states (10 atoms, 7×7×7 k-mesh, 13×13×13 k-mesh for the density of states): 45 s on 16 vCPUs (AMD EPYC)."]}}